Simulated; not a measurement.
{"formula": "Sc2NH2", "space_group": "P-3m1", "property": "relaxed structure and formation energy", "method": {"name": "r²SCAN", "program": "dft", "known_error": "On compounds other than oxides and halides in our tests, it missed measured formation enthalpies by 0.06 eV per atom and volumes by 1.6% on average. Its competing phases and elements may have used any of our builds. Put on one zero, their energies agreed within 0.13 meV per atom in nine of ten, but about one magnetic run in fifty ended in another state."}, "notes": ["A learned potential took the relaxation's first steps, and DFT finished it. No distortion of lower symmetry was looked for, except any that an order of spins or orbitals brings, so the crystal may be unstable against one.", "The hull is built from a list of measured and predicted phases of these elements, in the same method. Most of those were relaxed by a learned potential and then loosely by DFT, which in a few left the potential's cell as it was.", "In our tests the cohesive energies of 22 transition metals missed by 0.4 eV per atom on average, and a compound carries its elements' errors in proportion.", "The states at the Fermi level are averaged over about 0.1 eV.", "The formation energy leaves out zero-point energy, which matters with so much hydrogen.", "The formation energy is relative to hcp Sc (ferromagnetic in r²SCAN, unlike the real metal; the moments lower that metal by about 40 meV per Sc atom), N₂ molecules and H₂ molecules.", "Our list of phases has no other structure of this formula, so none was compared."], "structure": {"cell": {"a": 3.252, "c": 5.357}, "sites": [["Sc", "2d", "1/3", "2/3", 0.2314], ["N", "1a", 0, 0, 0], ["H", "2d", "1/3", "2/3", 0.6145]], "relaxed_in": "r²SCAN", "before_relaxation": {"source": "a calculated one, made by putting other elements into a structure from the Materials Project or the Crystallography Open Database and relaxing it with the learned potential PET-OMat", "space_group": "P-3m1", "cell": {"a": 3.271, "c": 5.364}, "sites": [["Sc", "2d", "1/3", "2/3", 0.2325], ["N", "1a", 0, 0, 0], ["H", "2d", "1/3", "2/3", 0.6147]]}}, "values": {"formation_energy_eV_per_atom": -1.316, "energy_above_hull_meV_per_atom": 5, "cohesive_energy_eV_per_atom": 4.82, "band_gap_eV": 0.0, "states_at_fermi_level_per_eV_per_atom": 0.3, "unenhanced_sommerfeld_coefficient_mJ_per_K2_per_mol_of_atoms": 0.71, "density_g_per_cm3": 3.58, "volume_Å3_per_atom": 9.82, "magnetic_order": "none", "dimensions_of_bonding": 3, "is_polar": false, "nearest_neighbours_Å": {"Sc–H": 2.05, "Sc–N": 2.25}, "neighbours": {"Sc": "4 H at 2.05 Å, 3 N at 2.25 Å and 12 Sc (3 at 3.11, 6 at 3.25 and 3 at 3.44 Å)", "N": "6 Sc at 2.25 Å", "H": "4 Sc at 2.05 Å"}, "lowest_mixture_of_other_formulas": [{"formula": "ScH2", "space_group": "Fm-3m", "share_of_atoms": 0.6, "formation_energy_eV_per_atom": -0.749, "structure_is_from": "the Materials Project"}, {"formula": "ScN", "space_group": "Fm-3m", "share_of_atoms": 0.4, "formation_energy_eV_per_atom": -2.18, "structure_is_from": "the Materials Project"}], "energy_above_that_mixture_meV_per_atom": 5}, "notes_on_the_results": {"notes": ["Through its 3 N and 4 H, Sc shares edges with 12 Sc, and corners with 3 Sc.", "No lower state came from starting with parallel spins."]}, "run_times": {"relaxation_and_ground_state": ["The learned potential PET-MAD, first guess at the structure, which DFT may not use (5 atoms): 13 s on 4 vCPUs (AMD EPYC).", "r²SCAN single point, 5 runs (5 atoms): from 3 s (240 k-points, spin-polarised) to 4 s (2,025 k-points) on 4 vCPUs (AMD EPYC), summing to 17 s.", "r²SCAN relaxation (5 atoms, 972 k-points, 5 steps): 4 s on 4 vCPUs (AMD EPYC).", "r²SCAN single point with band energies (5 atoms, 1,125 k-points, bands at 429 k-points): 5 s on 4 vCPUs (AMD EPYC).", "Together these used 2.6 vCPU-minutes."]}}